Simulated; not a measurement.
{"formula": "YPS4", "space_group": "I4_1/acd", "property": "point defect", "of": {"defect": "interstitial Y"}, "method": {"name": "HSE06 supercell at one k-point, with the atoms held where r²SCAN left them after a search in PBEsol, and corrected for its size", "program": "VASP 6.6.1, with our DFT code for the band gap and the permittivities, and pydefect 0.10.1 for the correction"}, "notes": ["Charges from +3 to +1 were calculated, in a supercell of 48 atoms whose images lie 10.7 Å apart. There, at one mean-value k-point, away from Γ, VASP relaxed nine defect structures with PBEsol, and then, with r²SCAN, the best at each charge that the defect held. A relaxation stops, often at its first step in the second functional, once it is predicted to gain under 4 meV more in the first or 8 meV in the second, and that gain is counted. One that runs out of steps may have up to 50 meV left. The size correction (after Kumagai and Oba) uses a static permittivity of 10.3 to 11.8 by axis.", "Only its likeliest places were calculated, so a lower one may have been missed. Only the nearest neighbours are listed, so longer bonds may be left out.", "The remaining notes are on the crystal's structure and ground state.", "The gap in r²SCAN is typically 20 to 30% too narrow, by our tests."], "caution": "Some of these results are doubtful; see the notes after them.", "structure": {"origin_choice": 2, "cell": {"a": 10.74, "c": 19.095}, "sites": [["Y", "8a", 0, 0.25, 0.375], ["Y", "8b", 0, 0.25, 0.125], ["P", "16e", 0.0377, 0, 0.25], ["S", "32g", 0.0661, 0.0043, 0.8391], ["S", "32g", 0.0882, 0.1133, 0.0034]], "relaxed_in": "r²SCAN", "starting_structure": "a measured one from the Crystallography Open Database"}, "values": {"host_band_gap_eV": 3.21, "stable_charges": null, "transition_levels": [{"charges": "+3/+1", "above_valence_band_eV": 1.87, "below_conduction_band_eV": 1.34}, {"charges": "+1/0", "above_valence_band_eV": null, "below_conduction_band_eV": null}]}, "ground_state": {"method": "r²SCAN", "program": "our DFT code", "energy_above_hull_meV_per_atom": 0, "magnetic_order": "none"}, "notes_on_the_results": {"notes": ["VASP then ran HSE06 on three of the defect's structures and on the perfect cell, with the atoms held. Those are the states that were stable in r²SCAN or might become so, and the hybrid hasn't tested any other charge. The valence-band top is the perfect cell's highest level, moved by r²SCAN's step from its k-point to the true top, and the gap of 3.2 eV is HSE06's by our DFT code.", "The study in r²SCAN has these doubts. No charge more negative than +1 was calculated. The defect may rearrange again to take more carriers, so which of those are stable isn't known. The hybrid ran only on its structures, so a level beside a charge of 0 isn't settled here either.", "As the Fermi level rises through the gap, the defect's charge seems to go from +3 to +1, then 0. (+3/+1) lies 1.87 eV above the valence-band top and 1.34 eV below the conduction-band bottom. It takes more than one electron at once (negative U), and there the charge +2 lies 0.16 eV higher. (+1/0) isn't settled: at a charge of 0, its electron might trap itself in so polar a crystal, and no distortion that would trap it was calculated. It isn't known whether the defect can turn negative.", "Counting from the valence-band top, the study from r²SCAN's energies, in the same gap, has (+3/+1) at 1.84 eV; (+1/0) not settled. Not all of that study's levels are settled.", "At a charge of +3, it has 8 S at 2.71 to 3.24 Å and 2 P at 3.11 Å. At a charge of +1, it has 7 S at 2.68 to 3.22 Å, and one P atom has moved 1.5 Å off its site.", "At a charge of +1 at least one starting structure didn't settle, or rearranged the whole cell, and is left out.", "HSE06 often makes so wide a gap too narrow, by a few tenths of an eV or, in the widest, by over 2 eV, so levels may lie further from one edge or both than is given, and one just inside the true gap may be missed.", "The remaining notes are on the crystal's structure and ground state.", "Only estimates put some other structures of this formula higher, so one may still be lower. They rest on stored DFT results in our DFT code's r²SCAN+rVV10, shifted by a fit to the scale of our DFT code's r²SCAN. Only the shift depends on structures that a learned potential relaxed."], "on_the_method": {"known_error": "This sort of defect wasn't checked systematically, but donors' levels deeper than 0.1 eV were 0.3 eV from measured ones on average, and anion vacancies' 0.5 eV."}}, "run_times": {"this_property": ["Our DFT code, r²SCAN single point (48 atoms, 16 k-points): 24 s on 4 vCPUs (Intel Xeon).", "Our DFT code, HSE06 single point with band energies (48 atoms, 2×2×2 k-mesh, bands at 2 k-points): 3.5 min on 32 vCPUs (Intel Xeon).", "Our DFT code, r²SCAN single point with band energies (48 atoms, 16 k-points, bands at 4 k-points): 15 s on 16 vCPUs (Intel Xeon).", "Our DFT code, r²SCAN DFPT Γ-point phonons, permittivity and Born charges with their ground state (48 atoms, 16 k-points, further k-points of its own for the field's response): 2.5 min on 16 vCPUs (AMD EPYC).", "pydefect, finite-size charge corrections, 15 runs: 2 to 3 s each on 4 vCPUs (AMD EPYC), summing to 40 s.", "Its runs, timed or not, include those on the perfect crystal, and the semilocal search for the defect's structures."]}}